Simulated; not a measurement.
{"formula": "SiC", "space_group": "F-43m", "property": "point defect", "of": {"defect": "La on C's site"}, "method": {"name": "HSE06 supercell at one k-point, with the atoms relaxed from where r²SCAN left them after a search in PBEsol, and corrected for its size, with r²SCAN's changes of energy in a larger supercell of 144 atoms", "program": "VASP 6.6.1, with our DFT code for the band gap and the permittivities, and pydefect 0.10.1 for the correction", "known_error": "This sort of defect wasn't checked systematically, but donors' levels deeper than 0.1 eV were 0.3 eV from measured ones on average, and anion vacancies' 0.5 eV; those tests had no larger supercell and no relaxation in the hybrid. This method failed a later check on impurities of many sorts, though it would have passed without the cases in Ge. It missed 11 of 52 measured levels, and we allowed at most a fifth. With each missed one put at a band edge, it was off by 17% of the gap on average, and a guess of mid-gap by 24%. That leaves out 54 more, which it hadn't settled or hadn't been run for. Of the 33 in hosts other than Ge it missed 2, and was off by 9%, against that guess's 24%."}, "notes": ["Where La has a partly filled d or f shell, its levels are less sure, since its starting structures and spins come from semilocal functionals, and a hybrid too can misplace such a shell.", "The remaining notes are on the crystal's structure and ground state.", "The gap in r²SCAN is typically 20 to 30% too narrow, by our tests."], "caution": "Some of these results are doubtful; see the notes after them.", "values": {"host_band_gap_eV": 2.23, "stable_charges": [3, 2, 1, 0], "further_charges_may_be_stable": true, "transition_levels": [{"charges": "+3/+2", "above_valence_band_eV": 1.04, "below_conduction_band_eV": 1.19}, {"charges": "+2/+1", "above_valence_band_eV": 1.73, "below_conduction_band_eV": 0.5}, {"charges": "+1/0", "above_valence_band_eV": null, "below_conduction_band_eV": null}]}, "structure": {"cell": {"a": 4.356}, "sites": [["Si", "4a", 0, 0, 0], ["C", "4c", 0.25, 0.25, 0.25]], "relaxed_in": "r²SCAN", "starting_structure": "a measured one from the Crystallography Open Database"}, "ground_state": {"method": "r²SCAN", "program": "our DFT code", "energy_above_hull_meV_per_atom": 0, "magnetic_order": "none"}, "notes_on_the_results": {"notes": ["Charges from +3 to −1 were calculated, in a supercell of 72 atoms whose images lie 9.7 Å apart. There, at one mean-value k-point, away from Γ, VASP relaxed 18 defect structures with PBEsol, and then, with r²SCAN, the best at each charge that the defect held. A relaxation stops, often at its first step in the second functional, once it is predicted to gain under 4 meV more in the first or 8 meV in the second, and that gain is counted. One that runs out of steps may have up to 50 meV left. The size correction (after Kumagai and Oba) uses a static permittivity of 9.8.", "VASP then relaxed the perfect cell and five of the defect's structures in HSE06, on the same lattice. The perfect cell's atoms hardly moved. The valence-band top is the perfect cell's highest level, moved by r²SCAN's step from its k-point to the true top, and the gap of 2.2 eV is HSE06's by our DFT code.", "A carrier is widely spread in the hybrid. In so small a cell its exchange with itself and the size correction then make its level too deep, so that isn't settled.", "With r²SCAN, VASP also relaxed the states that are stable or nearly so in a larger supercell, of 144 atoms whose images lie 12.7 Å apart, and corrected them likewise. That changed their energies by +0.59 eV at +3, +0.50 eV at +2, +0.58 eV at +1 and +0.14 eV at 0. HSE06 wasn't run in that cell, and its energies at those charges are given the same changes. A still larger cell might move a level by up to as much again, either way.", "As the Fermi level rises through the gap, the defect's charge goes from +3 to +2, then +1, then 0. (+3/+2) lies 1.04 eV above the valence-band top and 1.19 eV below the conduction-band bottom. (+2/+1) lies 1.73 eV above the valence-band top and 0.50 eV below the conduction-band bottom. (+1/0) isn't settled, and came out 1.85 eV above the valence-band top and 0.38 eV below the conduction-band bottom. No negative state was found to be stable in the gap (though the crossing (0/−1) lies only 0.36 eV inside the conduction band).", "Counting from the valence-band top, the study from r²SCAN's energies, in the same gap, has (+3/+2) at 1.02 eV; (+2/+1) at 1.86 eV; (+1/0) at 1.91 eV.", "At a charge of 0, with one unpaired electron and 57% of the atoms' spin on two Si and one La, it has 5 C at 2.52 to 2.88 Å and 5 Si at 2.55 to 2.86 Å, where C had 4 Si at 1.89 Å and 1 C at 3.08 Å, and lies 0.8 Å off the site, and 2 Si atoms have moved 1.0 Å away from the defect's site. At a charge of +1, it has 5 C at 2.53 to 2.85 Å and 5 Si at 2.54 to 2.86 Å, where C had 4 Si at 1.89 Å, and lies 0.8 Å off the site, and 2 Si atoms have moved 1.0 Å away from the defect's site. At a charge of +2, with one unpaired electron and 71% of the atoms' spin on one La and two Si, it has 6 Si at 2.53 to 2.99 Å and 5 C at 2.58 to 3.02 Å, where C had 4 Si at 1.89 Å and 1 C at 3.08 Å, and lies 0.8 Å off the site, and 2 Si atoms have moved 1.0 Å away from the defect's site. At a charge of +3, it has 6 Si at 2.52 to 2.90 Å and 4 C at 2.58 Å, where C had 4 Si at 1.89 Å, and lies 0.9 Å off the site, and 2 Si atoms have moved 1.0 to 1.1 Å away from the defect's site.", "At a charge of −1 it can rearrange, but the best such structure that was found misses being stable by 0.36 eV where it comes nearest: it has 3 C at 2.54 to 2.57 Å and 7 Si at 2.58 to 2.99 Å, where C had 4 Si at 1.89 Å, and lies 0.8 Å off the site, and 3 Si atoms have moved 0.8 to 0.9 Å away from the defect's site.", "The defect's own relaxation in HSE06 gained 0.02 eV at +3, 0.02 eV at +2, 0.03 eV at +1, 0.01 eV at 0 and 0.03 eV at −1. At a charge of 0 a carrier has a wide orbital, which in so small a cell gains up to 0.18 eV too much by exchange with itself, so it may be bound that much less.", "No charge more positive than +3 was calculated, though it may reach one, so a level may be missing. At a charge of +1 the larger supercell changed the energy by far more than is usual, so the two cells may have relaxed to different structures, and the energies and levels there are less sure. Only the nearest neighbours are listed, so longer bonds may be left out.", "The functionals r²SCAN and HSE06 agree that this defect can turn positive (a donor level), and that it is stable at a charge of +3, +2, +1 and 0. A level counts here however deep it is, and needn't dope the crystal. Further charges may be stable in each. Of the levels that can be compared, (+2/+1) differs most: r²SCAN and HSE06 put it 83% and 78% of the way up their gaps, and differ by 5% of the gap. Levels that aren't settled in HSE06 are left out of this comparison, and the functionals may differ more on those. These results aren't independent: the hybrid starts from r²SCAN's structures and spins and tries no other charge, and r²SCAN takes HSE06's band edges. The defect wasn't calculated in DD-RSH-CAM.", "Across a series of dopants on C's site in this crystal, r²SCAN, HSE06 and DD-RSH-CAM only partly agree on the trend of the levels that all three give as values. Among 7 dopants, 14 pairs of those levels have the same charges and lie at least 5% of the gap apart in some functional, and all three put 10 of these pairs in the same order. That leaves out any level that one of them doesn't settle, on which they may agree less. On whether a dopant can turn positive, negative, both or neither anywhere in the gap, they agree for 7 of the 7 whose stable charges all three give."]}, "run_times": {"this_property": ["Our DFT code, r²SCAN single point (2 atoms, 432 k-points): 3 s on 4 vCPUs (AMD EPYC).", "Our DFT code, HSE06 single point with band energies (2 atoms, 432 k-points, bands at 1 k-point): 4 s on 16 vCPUs (AMD EPYC).", "Our DFT code, r²SCAN single point with band energies (2 atoms, 10×10×10 k-mesh, bands at 4 k-points): 3 s on 4 vCPUs (AMD EPYC).", "Our DFT code, r²SCAN DFPT Γ-point phonons, permittivity and Born charges with their ground state (2 atoms, 432 k-points, further k-points of its own for the field's response): 5 s on 4 vCPUs (AMD EPYC).", "pydefect, finite-size charge corrections, 27 runs: 2 to 3 s each on 4 vCPUs (AMD EPYC), summing to 72 s.", "Its runs, timed or not, include those on the perfect crystal, and the semilocal search for the defect's structures."]}}